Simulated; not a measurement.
{"formula": "SrAuIn3", "space_group": "I4mm", "property": "Mössbauer parameters", "of": {"nucleus": "197Au"}, "method": {"name": "r²SCAN", "program": "dft", "known_error": "Those of linear gold(I) were 11 to 38% too small, and those of square-planar gold(III) up to 1.9 mm/s off, most of all where the measured one is near zero."}, "notes": ["Spin–orbit coupling is left out, which can move the gradients at and beside Au and In. In our tests it moved some heavy elements' by next to nothing, and Bi's in Bi₂Se₃ by over half.", "The line was fitted to shifts from −1.47 to +2.45 mm/s, so one outside that range may be further off."], "values": {"sites": {"Au": {"isomer_shift_mm_per_s": null, "quadrupole_splitting_mm_per_s": -0.99, "Vzz_1e21_V_per_m2": -9.32, "asymmetry": 0, "Vzz_axis": "along c (towards a neighbouring In)"}}}, "structure": {"cell": {"a": 4.619, "c": 12.396}, "sites": [["Sr", "2a", 0, 0, 0], ["Au", "2a", 0, 0, 0.3964], ["In", "2a", 0, 0, 0.6135], ["In", "4b", 0, 0.5, 0.2652]], "relaxed_in": "r²SCAN", "starting_structure": "a calculated one from the Materials Project"}, "ground_state": {"method": "r²SCAN", "program": "dft", "energy_above_hull_meV_per_atom": 0, "magnetic_order": "none"}, "notes_on_the_results": {"notes": ["The parameters are for atoms at rest. Velocities are for the γ ray of 77.3 keV. The splitting has the sign of eQVzz, for the ground level's tabulated quadrupole moment Q of +547 mb (Stone, IAEA, INDC(NDS)-0833, 2021).", "At Au the isomer shift comes out as +3.57 mm/s.", "At Au, a coarser mesh of k-points changes the quadrupole splitting by 0.05 mm/s.", "By Löwdin's projections in the DFT code, Au's d orbitals hold 9.64 electrons, and dxy + dx²−y² − (dxz + dyz)/2 − dz² is 0.00, with z along the axis of Vzz. These counts move charge from anions to cations, so they compare only between sites with like neighbours, and to about 0.03 electron. A positive imbalance makes Vzz more positive, but uneven p orbitals, which aren't counted, often outweigh it.", "The isomer shift is against a source in Pt, from the density at the nucleus by a straight line that is fitted to the measured shifts of 12 sites. It misses those by nearly a fifth of their range, so the shift isn't given as a value."]}, "run_times": {"this_property": ["r²SCAN single point with electric field gradients (5 atoms, 3,087 k-points): 56 s on 4 vCPUs (Intel Xeon).", "r²SCAN single point with electric field gradients on a coarser k-mesh as a check (5 atoms, 1,600 k-points): 28 s on 4 vCPUs (Intel Xeon).", "r²SCAN single point (5 atoms, 800 k-points): 17 s on 4 vCPUs (AMD EPYC).", "Together these used 6.7 vCPU-minutes."]}}